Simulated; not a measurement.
{"material": "amorphous SiO₂/largely crystalline HfO₂ with an oxide layer of 75% P and 25% Ti", "family": "dipole layers between amorphous silica and largely crystalline hafnia", "design": {"dopant": "P", "codopant": "Ti", "share": 25}, "added_cations_1e14_per_cm2": {"P": 5.44, "Ti": 1.81}, "method": "Learned potentials made this structure. NEP89 quenched the two films, and PET-MAD relaxed them, and then, with every mass set to 25 u, melted the middle of the stack at 5000 K, held it at 3200 K for 4.5 ps, cooled it to 1400 K in 9 ps and then to 100 K, and relaxed it. r²SCAN at 500 eV (PAW, Γ point, dipole correction) then relaxed it for up to 12 steps, towards 0.12 eV/Å. Atoms tagged 0 stayed where the potentials put them, and those tagged 2 moved as one body. The undoped stacks' and crystalline oxides' values were calculated beforehand in the DFT code, with the same PAW files. A threshold shift is the vacuum step of a blank, which is the same stack with a layer of HfO₂, less this stack's. Each film's order is measured by the strongest Bragg peak of its outermost 12 cations, which is 1 in a perfect crystal. With only that many atoms, even a glass has a sizeable peak by chance. They are mostly atoms that are held during the melt, so either film can be less ordered nearer the layer. A cell counts only if a chain of bonds to oxygen joins the silica to the hafnia. By our own rule, a bond is within 1.25 times the sum of two covalent radii, or 3.1 Å for Ag, Cd, Hg, Tl, Pb, Bi and Po. This test wasn't applied to the blank's cells, or to those of the check against measurements. In trials with P alone, no chain of bonds joined the silica to the hafnia in 3 of 16 cells. The shift of such a cell is that of two separate faces with the oxide between them, and not of a bonded gate stack.", "check_against_measurements": "This method missed its check: for six elements, differences between mean shifts were 0.32 V off, where 0.25 was allowed and predicting no change gives 0.44. That supports a large change's direction, and not its size. The other quantities are unchecked. No measured shift was compared for P. Measured with Ti alone, in other stacks: about +0.25 V for 1 nm of its oxide (Maeng et al., Applied Physics Letters 96, 082905, 2010).", "limits": "There is no silicon channel, gate metal or fixed charge, and the layer was put at the interface by hand. The potentials have no explicit long-range electrostatics. PET-MAD's energies favour large dipoles more than r²SCAN's do, so it probably exaggerates differences between layers. The slab's free faces can set its gap. The melt's height is fixed by an assumed volume for each oxide, which the added thickness mostly repeats.", "zero_of_the_shifts": "The blank only adds HfO₂ to HfO₂, which should shift nothing, yet its vacuum step lies 0.26 ± 0.05 V from that of the stack with no layer, for an unknown cause. So the zero of these shifts is unsure by about that much, and those from the blank were mostly more negative than the measured ones.", "threshold_shift_of_all_cells_V": {"mean": -0.419, "standard_error": 0.09, "cells": 112, "mean_from_the_stack_with_no_layer": -0.178}, "r2SCAN": {"vacuum_step_hafnia_less_silica_eV": -1.34, "slab_gap_eV": 2.825, "highest_filled_state_shares": {"O": 0.95, "Si": 0.01, "Hf": 0.04, "P": 0.0, "Ti": 0.0}, "lowest_empty_state_shares": {"O": 0.21, "Si": 0.01, "Hf": 0.01, "P": 0.01, "Ti": 0.77}, "threshold_shift_V": -0.025, "largest_force_left_eV_per_angstrom": 1.277, "dopants": {"P": {"effective_coordination_number": 3.93, "oxygen_bond_angstrom": 1.534, "share_of_its_oxygens_on_Si": 0.04, "share_of_its_oxygens_on_Hf": 0.74}, "Ti": {"effective_coordination_number": 3.89, "oxygen_bond_angstrom": 1.827, "share_of_its_oxygens_on_Si": 0.38, "share_of_its_oxygens_on_Hf": 0.38}}, "strongest_Bragg_peak_of_the_outermost": {"Hf": 1.0, "Si": 0.57}, "fewest_bonds_to_cut_to_part_the_films": 6, "Si_O_Si_bridges": 44, "oxygens_on_one_Si": 8, "O_O_bonds": 0}, "structure_from_the_learned_potentials": {"cell_angstrom": [10.5, 10.5, 30.0], "elements": "O O O O O Si Si O Si Si Si Si O O O O O O Si O O O Si O Si Si O Si Si O O O O O O Si O O O O Si O O O O Si Si Si O O O Si Si Si O O O O O O O Si O O O Si O O Si Si O O Hf O O O Hf Hf O O O O Hf O O Hf O O Hf O Hf O O O Hf O O O O O Hf Hf O O O O O O O Hf O O O O O O O Hf Hf Hf Hf O O O O O Hf O O Hf Hf O O Hf Hf O O Hf Hf O Hf Hf O O O P P O O O O O O Ti O O P O O O P P O O O O O O O Ti P", "tags": "000111011101001011000011101100111010001100010100101011000010011110001111122112112121112111222211122221122222211211121122211122222212112112111221111111111111111111111111111", "positions_angstrom": [[0.65, 7.372, 8.607], [7.923, 1.244, 8.836], [8.606, 9.774, 5.823], [3.138, 9.896, 13.27], [2.754, 8.493, 9.238], [7.759, 6.869, 10.018], [7.054, 9.508, 6.265], [6.55, 7.617, 10.788], [8.04, 2.833, 9.206], [5.256, 6.908, 11.44], [3.577, 5.791, 7.198], [3.382, 8.284, 13.519], [9.646, 9.429, 8.13], [1.666, 3.479, 5.271], [8.977, 7.894, 10.124], [0.365, 2.667, 7.369], [1.42, 3.279, 10.756], [1.603, 6.439, 10.778], [6.63, 6.561, 7.001], [2.725, 1.775, 6.892], [2.504, 6.864, 6.598], [7.392, 6.573, 8.445], [3.383, 0.662, 12.277], [2.927, 0.112, 10.84], [5.641, 3.857, 11.276], [6.426, 0.661, 8.573], [5.825, 0.258, 10.016], [10.474, 2.634, 11.081], [10.016, 9.482, 6.562], [9.395, 3.806, 5.498], [9.482, 3.001, 9.88], [8.302, 5.612, 10.959], [4.902, 1.131, 12.164], [0.58, 0.2, 6.379], [6.231, 9.673, 12.698], [1.262, 1.297, 7.382], [8.175, 3.65, 7.811], [7.003, 2.709, 5.572], [6.715, 3.373, 10.125], [4.148, 6.775, 10.33], [0.353, 3.848, 6.222], [1.536, 0.612, 8.811], [5.041, 6.431, 7.289], [7.622, 1.196, 11.762], [3.737, 4.37, 6.452], [1.523, 6.14, 12.369], [5.783, 1.675, 5.881], [3.136, 2.977, 5.887], [9.679, 3.417, 12.346], [4.432, 2.27, 5.154], [2.073, 7.436, 13.131], [7.929, 3.869, 6.224], [2.703, 6.837, 9.654], [2.012, 9.871, 9.778], [6.676, 9.743, 7.838], [6.801, 7.912, 6.096], [5.627, 1.62, 7.515], [6.175, 0.134, 5.439], [4.642, 7.607, 12.748], [0.434, 5.36, 6.839], [0.163, 8.031, 6.146], [10.19, 8.506, 9.33], [0.615, 9.289, 10.373], [5.775, 5.403, 11.7], [10.462, 5.96, 12.815], [0.928, 6.899, 7.052], [2.892, 5.455, 8.629], [7.207, 5.324, 6.114], [6.248, 0.388, 11.605], [2.677, 3.424, 11.783], [4.083, 3.54, 10.947], [9.787, 1.73, 14.99], [8.35, 0.442, 20.502], [1.636, 0.184, 22.833], [10.38, 8.289, 24.843], [6.36, 0.026, 19.94], [9.218, 1.474, 16.868], [3.383, 1.6, 23.317], [9.022, 1.133, 18.865], [10.133, 1.878, 21.227], [6.885, 0.23, 24.788], [1.485, 5.75, 18.469], [10.381, 6.849, 23.32], [9.439, 9.751, 16.905], [0.507, 2.535, 17.18], [8.548, 7.308, 19.744], [5.132, 7.963, 23.03], [3.624, 9.408, 20.0], [1.561, 5.993, 20.439], [3.024, 2.984, 16.437], [5.133, 9.436, 24.418], [8.644, 5.435, 22.834], [3.382, 0.231, 24.79], [8.629, 7.961, 23.032], [1.605, 1.886, 20.48], [8.845, 9.022, 20.507], [5.355, 3.893, 20.033], [6.879, 8.289, 24.846], [5.132, 2.714, 23.026], [6.884, 5.479, 24.789], [5.133, 4.186, 24.417], [5.311, 1.936, 20.141], [0.756, 6.651, 16.162], [10.385, 5.48, 24.793], [3.383, 5.481, 24.791], [3.383, 8.291, 24.844], [8.644, 0.183, 22.834], [1.635, 5.433, 22.834], [10.385, 0.229, 24.791], [9.14, 1.221, 13.209], [7.061, 6.642, 21.112], [8.633, 2.712, 23.031], [5.203, 7.009, 19.191], [10.057, 6.178, 20.974], [0.943, 3.95, 20.604], [1.632, 7.962, 23.033], [4.957, 9.395, 17.361], [3.337, 9.643, 16.414], [3.381, 6.851, 23.319], [6.88, 6.85, 23.32], [1.633, 9.436, 24.419], [9.888, 4.928, 17.419], [7.056, 1.968, 21.222], [1.384, 10.493, 19.778], [5.137, 0.187, 22.833], [10.384, 3.039, 24.841], [8.633, 9.435, 24.419], [6.881, 3.04, 24.843], [1.635, 2.712, 23.03], [1.635, 4.185, 24.418], [9.54, 4.013, 21.232], [3.385, 3.04, 24.843], [3.484, 1.767, 21.129], [5.284, 5.721, 20.638], [6.882, 1.602, 23.318], [2.392, 2.343, 18.719], [7.503, 8.668, 18.248], [8.636, 4.185, 24.418], [5.418, 8.933, 19.125], [0.017, 1.174, 11.718], [6.744, 10.128, 14.554], [10.384, 1.598, 23.317], [5.134, 5.436, 22.832], [3.396, 6.284, 21.164], [2.66, 2.069, 12.697], [0.35, 6.248, 17.5], [1.966, 2.173, 17.241], [7.656, 5.721, 18.272], [8.552, 10.04, 13.925], [2.396, 4.778, 12.652], [5.151, 1.919, 18.082], [7.343, 0.324, 16.647], [2.267, 8.893, 17.983], [8.958, 5.043, 12.561], [7.332, 8.577, 15.762], [7.257, 1.87, 14.297], [7.969, 9.372, 16.931], [4.734, 0.682, 15.484], [8.747, 3.968, 19.511], [1.497, 8.034, 20.19], [8.508, 4.502, 18.037], [2.174, 9.198, 19.489], [9.992, 7.213, 18.351], [5.739, 3.523, 15.292], [3.62, 8.24, 15.095], [8.092, 3.301, 17.209], [7.745, 4.396, 13.959], [5.914, 3.258, 12.78], [2.131, 0.738, 16.738], [4.781, 2.242, 16.383], [6.68, 3.286, 14.11]]}, "structure_after_r2SCAN": {"cell_angstrom": [10.5, 10.5, 30.0], "elements": "O O O O O Si Si O Si Si Si Si O O O O O O Si O O O Si O Si Si O Si Si O O O O O O Si O O O O Si O O O O Si Si Si O O O Si Si Si O O O O O O O Si O O O Si O O Si Si O O Hf O O O Hf Hf O O O O Hf O O Hf O O Hf O Hf O O O Hf O O O O O Hf Hf O O O O O O O Hf O O O O O O O Hf Hf Hf Hf O O O O O Hf O O Hf Hf O O Hf Hf O O Hf Hf O Hf Hf O O O P P O O O O O O Ti O O P O O O P P O O O O O O O Ti P", "tags": "000111011101001011000011101100111010001100010100101011000010011110001111122112112121112111222211122221122222211211121122211122222212112112111221111111111111111111111111111", "positions_angstrom": [[0.65, 7.372, 8.607], [7.923, 1.244, 8.836], [8.606, 9.774, 5.823], [3.175, 9.942, 13.309], [2.825, 8.508, 9.225], [7.85, 6.875, 9.984], [7.054, 9.508, 6.265], [6.675, 7.632, 10.773], [8.096, 2.831, 9.204], [5.348, 6.928, 11.298], [3.577, 5.791, 7.198], [3.553, 8.357, 13.479], [9.646, 9.429, 8.13], [1.666, 3.479, 5.271], [9.047, 7.91, 10.129], [0.365, 2.667, 7.369], [1.609, 3.379, 10.658], [1.886, 6.585, 10.885], [6.63, 6.561, 7.001], [2.725, 1.775, 6.892], [2.504, 6.864, 6.598], [7.392, 6.573, 8.445], [3.474, 0.67, 12.28], [3.012, 0.109, 10.841], [5.799, 3.892, 11.355], [6.426, 0.661, 8.573], [5.88, 0.258, 10.048], [10.658, 2.717, 10.906], [10.016, 9.482, 6.562], [9.395, 3.806, 5.498], [9.586, 3.04, 9.769], [8.41, 5.598, 10.882], [5.016, 1.082, 12.23], [0.58, 0.2, 6.379], [6.477, 9.662, 12.736], [1.262, 1.297, 7.382], [8.175, 3.65, 7.811], [7.003, 2.709, 5.572], [6.836, 3.403, 10.18], [4.396, 6.72, 10.066], [0.353, 3.848, 6.222], [1.536, 0.612, 8.811], [5.041, 6.431, 7.289], [7.747, 1.205, 11.709], [3.737, 4.37, 6.452], [1.729, 6.199, 12.447], [5.783, 1.675, 5.881], [3.136, 2.977, 5.887], [9.905, 3.466, 12.219], [4.432, 2.27, 5.154], [2.26, 7.402, 13.37], [7.929, 3.869, 6.224], [2.864, 6.865, 9.634], [2.073, 9.886, 9.781], [6.676, 9.743, 7.838], [6.801, 7.912, 6.096], [5.627, 1.62, 7.515], [6.175, 0.134, 5.439], [4.592, 7.793, 12.388], [0.434, 5.36, 6.839], [0.163, 8.031, 6.146], [10.243, 8.532, 9.326], [0.686, 9.288, 10.372], [5.828, 5.454, 11.764], [10.638, 6.042, 12.772], [0.928, 6.899, 7.052], [2.892, 5.455, 8.629], [7.207, 5.324, 6.114], [6.372, 0.381, 11.633], [2.81, 3.454, 11.768], [4.258, 3.53, 11.016], [10.287, 1.649, 14.742], [9.686, 0.218, 20.384], [3.075, -0.136, 22.884], [11.819, 7.969, 24.894], [7.655, -0.029, 19.693], [10.215, 1.22, 16.641], [4.822, 1.28, 23.368], [10.281, 0.79, 18.687], [11.48, 1.564, 21.233], [8.323, -0.09, 24.839], [2.734, 5.523, 18.578], [11.82, 6.529, 23.371], [10.474, 9.55, 16.407], [1.536, 2.138, 16.737], [9.573, 7.0, 19.718], [6.57, 7.643, 23.08], [5.009, 9.06, 19.874], [2.89, 5.74, 20.536], [3.991, 2.73, 16.474], [6.571, 9.117, 24.469], [10.082, 5.115, 22.885], [4.821, -0.089, 24.84], [10.068, 7.641, 23.083], [2.916, 1.653, 20.541], [9.788, 8.742, 20.428], [6.776, 3.716, 20.057], [8.317, 7.969, 24.897], [6.571, 2.395, 23.077], [8.323, 5.16, 24.84], [6.572, 3.866, 24.468], [6.659, 1.757, 20.177], [2.018, 6.462, 16.304], [11.824, 5.16, 24.844], [4.822, 5.162, 24.842], [4.822, 7.971, 24.895], [10.082, -0.137, 22.885], [3.074, 5.114, 22.885], [11.824, -0.091, 24.842], [9.427, 1.238, 12.998], [8.543, 6.07, 21.293], [10.072, 2.392, 23.082], [7.198, 7.012, 19.49], [11.402, 5.922, 21.03], [2.27, 3.713, 20.758], [3.071, 7.642, 23.084], [6.03, 8.834, 17.196], [4.337, 9.336, 16.486], [4.82, 6.531, 23.37], [8.319, 6.53, 23.371], [3.072, 9.116, 24.47], [11.182, 4.641, 17.468], [8.448, 1.674, 21.252], [2.804, 10.244, 19.89], [6.576, -0.132, 22.884], [11.823, 2.719, 24.892], [10.072, 9.115, 24.47], [8.32, 2.721, 24.893], [3.074, 2.392, 23.08], [3.074, 3.865, 24.469], [10.851, 3.792, 21.271], [4.824, 2.72, 24.894], [4.854, 1.554, 21.106], [6.71, 5.504, 20.728], [8.321, 1.282, 23.369], [3.057, 2.256, 18.686], [8.74, 8.467, 17.954], [10.075, 3.866, 24.469], [6.837, 8.804, 18.941], [0.208, 1.228, 11.463], [7.296, 9.865, 14.524], [11.823, 1.279, 23.368], [6.573, 5.116, 22.883], [4.814, 6.04, 21.15], [2.748, 2.087, 12.655], [1.584, 6.016, 17.622], [2.919, 1.905, 17.216], [8.908, 5.412, 18.265], [8.98, 10.0, 13.623], [2.53, 4.788, 12.663], [6.142, 1.747, 18.157], [8.299, 0.062, 16.475], [3.364, 8.556, 18.083], [9.173, 5.088, 12.452], [8.282, 8.331, 15.5], [7.73, 1.928, 14.228], [9.026, 9.137, 16.588], [5.634, 0.414, 15.572], [10.071, 3.684, 19.525], [2.851, 7.794, 20.372], [9.794, 4.213, 18.06], [3.496, 8.904, 19.569], [11.178, 6.93, 18.467], [6.3, 3.512, 15.398], [4.286, 8.232, 14.915], [9.285, 3.064, 17.22], [8.073, 4.477, 13.888], [6.165, 3.286, 12.854], [3.263, 0.452, 17.002], [5.715, 2.017, 16.461], [7.084, 3.308, 14.098]]}, "notes_on_the_results": {"note": "This is one small cell. Its step scatters from cell to cell by 0.6 to 1.2 V, depending on the layer, so only the mean of many is a prediction. A state's shares are as the DFT code divides it among the atoms, and another division would give other shares. In 32 of the 112 cells in the mean, cutting 3 bonds or fewer would part the two films. The other 80 have a mean shift of −0.44 ± 0.11 V."}, "run_times": ["melt and quench of 2 cells with the learned potential PET-MAD, 64 runs (171 atoms): 2,286 to 6,537 s each on 4 vCPUs (AMD EPYC, Intel Xeon).", "r²SCAN relaxation, 127 runs (171 atoms): 95 to 1,172 s each on 16 vCPUs (AMD EPYC, Intel Xeon).", "HSE06 single point, 3 runs (171 atoms): 509 to 821 s each on 16 vCPUs (AMD EPYC, Intel Xeon)."]}